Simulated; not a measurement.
{"formula": "C16H32N8O4PtS4", "space_group": "P-1", "property": "electric field gradients and quadrupole couplings", "method": {"name": "r²SCAN+rVV10", "program": "dft", "known_error": "In our tests on 74 crystals, 83 quadrupole couplings of various elements lay typically 10% from the measured ones, and within 25% four times in five, though small ones can be far off."}, "notes": ["The gradients are for atoms at rest. Vzz is the tensor's principal value of largest size. A coupling is the size of eQVzz/h, for the isotope's tabulated quadrupole moment Q (Stone, IAEA, INDC(NDS)-0833, 2021). A site's number counts its element's sites in the structure's order.", "Spin–orbit coupling is left out, which can move the gradients at and beside Pt. In our tests it moved some heavy elements' by next to nothing, and Bi's in Bi₂Se₃ by over half.", "Our tests had no ²H, and no ¹⁴N in a molecule. Where water or a CH₃, NH₃ or NH₄ group turns, a measured coupling is an average, and can be far smaller.", "The remaining notes are on the crystal's structure and ground state.", "In a crystal of molecules, the gap in r²SCAN+rVV10 was typically 35 to 45% narrower than by G₀W₀ in our tests."], "values": {"sites": {"N1": {"Vzz_1e21_V_per_m2": -8.3, "asymmetry": 0.42, "Vzz_axis": "at 87° to the line to its nearest atom, an H", "isotope": "14N", "quadrupole_coupling_size_MHz": 4.1, "highest_NQR_line_MHz": 3.51}, "N2": {"Vzz_1e21_V_per_m2": -8.09, "asymmetry": 0.4, "Vzz_axis": "at 86° to the line to its nearest atom, an H", "isotope": "14N", "quadrupole_coupling_size_MHz": 4.0, "highest_NQR_line_MHz": 3.4}, "N3": {"Vzz_1e21_V_per_m2": -7.24, "asymmetry": 0.46, "Vzz_axis": "at 88° to the line to its nearest atom, an H", "isotope": "14N", "quadrupole_coupling_size_MHz": 3.58, "highest_NQR_line_MHz": 3.09}, "N4": {"Vzz_1e21_V_per_m2": -7.89, "asymmetry": 0.39, "Vzz_axis": "at 87° to the line to its nearest atom, an H", "isotope": "14N", "quadrupole_coupling_size_MHz": 3.9, "highest_NQR_line_MHz": 3.31}, "H1": {"Vzz_1e21_V_per_m2": 3.0, "asymmetry": 0.19, "isotope": "2H", "quadrupole_coupling_size_MHz": 0.207, "highest_NQR_line_MHz": 0.165}, "H2": {"Vzz_1e21_V_per_m2": 2.79, "asymmetry": 0.06, "isotope": "2H", "quadrupole_coupling_size_MHz": 0.193, "highest_NQR_line_MHz": 0.148}, "H3": {"Vzz_1e21_V_per_m2": 3.16, "asymmetry": 0.17, "isotope": "2H", "quadrupole_coupling_size_MHz": 0.218, "highest_NQR_line_MHz": 0.173}, "H4": {"Vzz_1e21_V_per_m2": 2.8, "asymmetry": 0.07, "isotope": "2H", "quadrupole_coupling_size_MHz": 0.194, "highest_NQR_line_MHz": 0.149}, "H5": {"Vzz_1e21_V_per_m2": 2.66, "asymmetry": 0.07, "isotope": "2H", "quadrupole_coupling_size_MHz": 0.184, "highest_NQR_line_MHz": 0.142}, "H6": {"Vzz_1e21_V_per_m2": 2.64, "asymmetry": 0.06, "isotope": "2H", "quadrupole_coupling_size_MHz": 0.183, "highest_NQR_line_MHz": 0.14}, "H7": {"Vzz_1e21_V_per_m2": 2.75, "asymmetry": 0.08, "isotope": "2H", "quadrupole_coupling_size_MHz": 0.19, "highest_NQR_line_MHz": 0.146}, "H8": {"Vzz_1e21_V_per_m2": 2.72, "asymmetry": 0.07, "isotope": "2H", "quadrupole_coupling_size_MHz": 0.188, "highest_NQR_line_MHz": 0.144}, "H9": {"Vzz_1e21_V_per_m2": 2.68, "asymmetry": 0.07, "isotope": "2H", "quadrupole_coupling_size_MHz": 0.186, "highest_NQR_line_MHz": 0.142}, "H10": {"Vzz_1e21_V_per_m2": 2.69, "asymmetry": 0.07, "isotope": "2H", "quadrupole_coupling_size_MHz": 0.186, "highest_NQR_line_MHz": 0.143}, "H11": {"Vzz_1e21_V_per_m2": 2.69, "asymmetry": 0.23, "isotope": "2H", "quadrupole_coupling_size_MHz": 0.186, "highest_NQR_line_MHz": 0.15}, "H12": {"Vzz_1e21_V_per_m2": 2.76, "asymmetry": 0.07, "isotope": "2H", "quadrupole_coupling_size_MHz": 0.191, "highest_NQR_line_MHz": 0.146}, "H13": {"Vzz_1e21_V_per_m2": 2.71, "asymmetry": 0.08, "isotope": "2H", "quadrupole_coupling_size_MHz": 0.188, "highest_NQR_line_MHz": 0.144}, "H14": {"Vzz_1e21_V_per_m2": 2.7, "asymmetry": 0.07, "isotope": "2H", "quadrupole_coupling_size_MHz": 0.187, "highest_NQR_line_MHz": 0.144}, "H15": {"Vzz_1e21_V_per_m2": 2.71, "asymmetry": 0.08, "isotope": "2H", "quadrupole_coupling_size_MHz": 0.187, "highest_NQR_line_MHz": 0.144}, "H16": {"Vzz_1e21_V_per_m2": 2.79, "asymmetry": 0.22, "isotope": "2H", "quadrupole_coupling_size_MHz": 0.193, "highest_NQR_line_MHz": 0.155}, "Pt": {"Vzz_1e21_V_per_m2": null}, "C1": {"Vzz_1e21_V_per_m2": 2.23, "asymmetry": 0.17}, "C2": {"Vzz_1e21_V_per_m2": 3.22, "asymmetry": 0.16}, "C3": {"Vzz_1e21_V_per_m2": 3.01, "asymmetry": 0.14}, "C4": {"Vzz_1e21_V_per_m2": 2.27, "asymmetry": 0.22}, "C5": {"Vzz_1e21_V_per_m2": 3.28, "asymmetry": 0.21}, "C6": {"Vzz_1e21_V_per_m2": 3.45, "asymmetry": 0.48}, "C7": {"Vzz_1e21_V_per_m2": 3.34, "asymmetry": 0.26}, "C8": {"Vzz_1e21_V_per_m2": 3.51, "asymmetry": 0.53}, "O1": {"Vzz_1e21_V_per_m2": -12.7, "asymmetry": 0.58, "isotope": "17O", "quadrupole_coupling_size_MHz": 7.89, "highest_NQR_line_MHz": 2.24}, "O2": {"Vzz_1e21_V_per_m2": -12.2, "asymmetry": 0.68, "isotope": "17O", "quadrupole_coupling_size_MHz": 7.52, "highest_NQR_line_MHz": 2.1}, "S1": {"Vzz_1e21_V_per_m2": 19.9, "asymmetry": 0.62, "isotope": "33S", "quadrupole_coupling_size_MHz": 33.3, "highest_NQR_line_MHz": 17.7}, "S2": {"Vzz_1e21_V_per_m2": 19.6, "asymmetry": 0.56, "isotope": "33S", "quadrupole_coupling_size_MHz": 32.9, "highest_NQR_line_MHz": 17.3}}}, "structure": {"cell": {"a": 8.515, "b": 9.171, "c": 9.339, "alpha": 85.15, "beta": 67.47, "gamma": 65.72}, "sites": [["N", "2i", 0.0843, 0.8871, 0.6377], ["N", "2i", 0.1481, 0.6072, 0.8702], ["N", "2i", 0.2613, 0.0183, 0.4859], ["N", "2i", 0.4635, 0.4921, 0.8129], ["H", "2i", 0.0224, 0.1124, 0.2623], ["H", "2i", 0.0101, 0.4874, 0.8281], ["H", "2i", 0.0259, 0.7068, 0.8979], ["H", "2i", 0.0855, 0.6828, 0.5617], ["H", "2i", 0.1629, 0.7957, 0.4085], ["H", "2i", 0.1913, 0.3632, 0.8909], ["H", "2i", 0.2232, 0.2588, 0.4532], ["H", "2i", 0.2478, 0.421, 0.6985], ["H", "2i", 0.2669, 0.6253, 0.1967], ["H", "2i", 0.3117, 0.6801, 0.5048], ["H", "2i", 0.3024, 0.9458, 0.3881], ["H", "2i", 0.2995, 0.4619, 0.3156], ["H", "2i", 0.3748, 0.1534, 0.5507], ["H", "2i", 0.3825, 0.4239, 0.112], ["H", "2i", 0.4484, 0.1104, 0.3472], ["H", "2i", 0.465, 0.3797, 0.8091], ["Pt", "1a", 0, 0, 0], ["C", "2i", 0.144, 0.0029, 0.6231], ["C", "2i", 0.1503, 0.4612, 0.8194], ["C", "2i", 0.1662, 0.7549, 0.521], ["C", "2i", 0.3017, 0.6221, 0.8576], ["C", "2i", 0.3304, 0.1424, 0.4585], ["C", "2i", 0.3655, 0.0864, 0.058], ["C", "2i", 0.3619, 0.504, 0.2038], ["C", "2i", 0.4794, 0.9262, 0.0898], ["O", "2i", 0.2031, 0.1888, 0.1293], ["O", "2i", 0.4515, 0.8395, 0.2], ["S", "2i", 0.0683, 0.1366, 0.7797], ["S", "2i", 0.3019, 0.8028, 0.8943]], "relaxed_in": "r²SCAN+rVV10", "starting_structure": "a measured one from the Crystallography Open Database"}, "ground_state": {"method": "r²SCAN+rVV10", "program": "dft", "energy_above_hull_meV_per_atom": 168, "magnetic_order": "none"}, "notes_on_the_results": {"notes": ["In 10²¹ V/m², Vzz comes out as +23.1 (asymmetry 0.15) at Pt. That isn't given as a value, since it's what is left of large parts that cancel, on which our codes have disagreed.", "By Löwdin's projections, N1's p orbital along the axis of Vzz holds 1.61 electrons, and the two across it 1.23 each on average; N2's p orbital along the axis of Vzz holds 1.61 electrons, and the two across it 1.23 each on average; N4's p orbital along the axis of Vzz holds 1.61 electrons, and the two across it 1.23 each on average. These counts move charge from anions to cations, so they compare only between sites with like neighbours, and to about 0.03 electron. In our tests such counts followed large changes of a gradient, but not always those of about 10%."]}, "run_times": {"this_property": ["r²SCAN+rVV10 single point with electric field gradients (65 atoms, 80 k-points): 31 s on 16 vCPUs (AMD EPYC).", "r²SCAN+rVV10 single point (65 atoms, 80 k-points): 48 s on 16 vCPUs (AMD EPYC).", "Together these used 21 vCPU-minutes."]}}